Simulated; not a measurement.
{"formula": "Pd", "space_group": "Fm-3m", "property": "dilute substitutional solute", "of": {"solute": "Sb"}, "method": {"name": "r²SCAN supercell, relaxed in a fixed cell and corrected for its strain", "program": "dft", "known_error": "In pure non-magnetic metals, plain r²SCAN missed 22 measured heats of solution by 0.13 eV on average and up to 0.5, 32 changes of volume by 0.6 Å³ and up to 3.8, with transition metals' the worst, and 18 bindings with a vacancy by 0.07 eV and up to 0.2, and all three heats at saturation were 0.3 to 0.7 eV too high; no magnet was checked in this functional."}, "notes": ["One atom of Sb took the place of one of Pd in a ferromagnetic supercell of 48 atoms that repeats every 9.6 Å, and the atoms were relaxed in the fixed cell.", "No site between the atoms was calculated. Each relaxation kept its starting symmetry, so a lower form with less would have been missed. Zero-point motion and the entropy of vibrations are left out."], "caution": "The crystal's structure or ground state is in some doubt; see the notes after the results.", "structure": {"cell": {"a": 3.912}, "sites": [["Pd", "4a", 0, 0, 0]], "relaxed_in": "r²SCAN", "starting_structure": "a measured one from the Crystallography Open Database"}, "values": {"replaces": "Pd", "heat_of_solution_from_its_element_eV": -1.83, "heat_of_solution_at_saturation_eV": 0.09, "change_of_volume_Å3_per_solute_atom": 3.7}, "ground_state": {"method": "r²SCAN", "program": "dft", "energy_above_hull_meV_per_atom": 0, "magnetic_order": "ferromagnetic"}, "notes_on_the_results": {"notes": ["Its heat of solution is −1.83 eV, counted from rhombohedral Sb (space group R-3m), so dissolving it gives off heat. At saturation the heat is 0.09 eV, with a chemical potential, counted from the element at 0 K, of −1.92 eV for Sb, in equilibrium with solid Pd₁₃Sb₂ (structure by analogy). The higher that is, the less dissolves.", "Relaxing moves the nearest atoms: 12 Pd by 0.01 Å outwards on average. By the cell's stress and the host's bulk modulus, each atom of Sb would swell the crystal by 3.7 Å³, or 25% of a mean atom's volume. The Sb has next to no moment. It changes the crystal's net moment by −4.05 μB.", "The remaining notes are on the crystal's structure and ground state.", "Learned potentials relaxed some other structures of this formula and put them higher, and DFT didn't calculate them, so one may still be lower.", "DFT often gives a metal weak moments that the real one lacks, so this one's may not be real."]}, "run_times": {"this_property": ["Choice of a supercell: 4 s on 16 vCPUs (AMD EPYC).", "r²SCAN single point, 3 runs (1 atom, 10,368 k-points, spin-polarised): 42 to 52 s each on 4 vCPUs (AMD EPYC), summing to 2.3 min.", "r²SCAN single point (48 atoms, 6×6×6 k-mesh, spin-polarised): 6.0 min on 16 vCPUs (AMD EPYC).", "r²SCAN relaxation in a fixed cell, 2 runs (48 atoms, 3×3×3 k-mesh, spin-polarised, 4 steps): 65 to 73 s each on 16 vCPUs (AMD EPYC).", "Together these used 2.4 vCPU-hours.", "Its runs, timed or not, include those on the perfect crystal, but not any shared ones behind its elements' energies and its competing phases."]}}